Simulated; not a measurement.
{"formula": "C14H20MnN2O14", "space_group": "P-1", "property": "effective masses", "method": {"name": "r²SCAN+U+rVV10 without spin–orbit coupling or phonons, as the bare bands' conductivity masses, averaged over each edge's carriers at 300 K", "program": "The DFT code and BoltzTraP2 26.3.1"}, "notes": ["A carrier's mass is the harmonic mean over directions.", "The distance to the next band is the least at one k-point, among the states within 0.1 eV of the edge.", "A density-of-states mass is that of one band with both spins which would hold as many carriers.", "The moments are held in their order, which a real crystal may have lost at 300 K. Another order, even of nearly the same energy, can halve or double a heavy mass.", "Values are capped at 50 mₑ. A heavier mass is only rough, and the interpolation's noise can make it far too light.", "These masses can depend strongly on the U, and with the same U two codes differed by a quarter in one of our tests. Real carriers in such a crystal may hop as small polarons, which are left out.", "Coordinates of k are in the reciprocal axes of the conventional cell.", "The remaining notes are on the crystal's structure and ground state.", "In our tests on oxides of divalent Mn or Ni, the gap in r²SCAN with a U was mostly too narrow, by up to 1.8 eV.", "r²SCAN+U+rVV10 can choose the wrong magnetic order, or give one to a crystal that really has none."], "caution": "Some of these results are doubtful; see the notes after them.", "structure": {"cell": {"a": 7.229, "b": 7.186, "c": 10.471, "alpha": 90.79, "beta": 92.1, "gamma": 120.85}, "sites": [["N", "2i", 0.2196, 0.6873, 0.3038], ["H", "2i", 0.0824, 0.3105, 0.8261], ["H", "2i", 0.139, 0.8677, 0.8185], ["H", "2i", 0.1361, 0.2087, 0.5323], ["H", "2i", 0.1583, 0.7168, 0.5509], ["H", "2i", 0.2619, 0.4448, 0.9334], ["H", "2i", 0.2764, 0.8335, 0.9298], ["H", "2i", 0.392, 0.2646, 0.7147], ["H", "2i", 0.4168, 0.7788, 0.7304], ["H", "2i", 0.4959, 0.77, 0.047], ["H", "2i", 0.4472, 0.2328, 0.0935], ["Mn", "1a", 0, 0, 0], ["C", "2i", 0.1842, 0.1792, 0.2821], ["C", "2i", 0.2904, 0.2253, 0.5153], ["C", "2i", 0.3115, 0.7311, 0.5335], ["C", "2i", 0.3438, 0.2137, 0.3897], ["C", "2i", 0.3695, 0.7194, 0.4099], ["C", "2i", 0.433, 0.2581, 0.6169], ["C", "2i", 0.4577, 0.7661, 0.6336], ["O", "2i", 0.0275, 0.1986, 0.3077], ["O", "2i", 0.05, 0.6804, 0.3279], ["O", "2i", 0.1665, 0.2968, 0.8962], ["O", "2i", 0.2184, 0.1303, 0.1712], ["O", "2i", 0.2212, 0.9268, 0.9022], ["O", "2i", 0.2658, 0.6695, 0.195], ["O", "2i", 0.43, 0.7111, 0.9626]], "relaxed_in": "r²SCAN+U+rVV10 (U = 1.7 eV on Mn)", "starting_structure": "a measured one from the Crystallography Open Database"}, "values": {"electron_mass_mₑ": 18, "electron_masses_by_direction_mₑ": {"at 5° from the normal to the bc plane": 6.6, "at 7° from b": "over 50", "at 5° from the normal to the ab plane": "over 50"}, "electron_density_of_states_mass_mₑ": 15, "effective_density_of_conduction_states_at_300_K_per_cm3": 1.5e+21, "conduction_bottom_at": "zone-boundary point k = (0.5, 0, −0.5)", "distance_to_the_next_conduction_band_of_its_spin_eV": 0.06, "distance_to_the_conduction_bottom_of_the_other_spin_eV": 0.0, "hole_mass_mₑ": "over 50", "hole_masses_by_direction_mₑ": {"at 14° from [110]": "over 50", "at 9° from the normal to the ab plane": "over 50", "at 19° from a": "over 50"}, "hole_density_of_states_mass_mₑ": 13, "effective_density_of_valence_states_at_300_K_per_cm3": 1.2e+21, "valence_top_at": "zone-boundary point k = (0.5, −0.5, 0)", "distance_to_the_next_valence_band_of_its_spin_eV": 0.04, "distance_to_the_valence_top_of_the_other_spin_eV": 1.32}, "ground_state": {"method": "r²SCAN+U+rVV10", "program": "dft", "energy_above_hull_meV_per_atom": 263, "magnetic_order": "ferromagnetic", "kind_of_order_is_decided_in_this_method": false}, "notes_on_the_results": {"notes": ["Electrons, whose edge lies at the zone-boundary point k = (0.5, 0, −0.5): 6.63 mₑ at 5° from the normal to the bc plane, 110 at 7° from b and 300 at 5° from the normal to the ab plane, with a harmonic mean of 18.4. Their density-of-states mass, that of one band with both spins which would hold as many carriers as all their valleys do, is 15.3 mₑ. At the edge's own wavevector, the next band of its spin lies 0.31 eV higher. Among the states within 0.1 eV of the edge, that vertical distance falls to about 0.06 eV. The other spin's edge lies at about the same level.", "Holes, whose edge lies at the zone-boundary point k = (0.5, −0.5, 0): 83 mₑ at 14° from [110], 110 at 9° from the normal to the ab plane and 310 at 19° from a, with a harmonic mean of 130. Their density-of-states mass, that of one band with both spins which would hold as many carriers as all their valleys do, is 13.2 mₑ. At the edge's own wavevector, the next band of its spin lies 0.11 eV lower. Among the states within 0.1 eV of the edge, that vertical distance falls to about 0.04 eV. The other spin's edge lies about 1.32 eV lower.", "The gap of these bands, 1.33 eV, is well under HSE06's, 2.49, so their edges may be other states than the real ones, or have other shapes.", "The remaining notes are on the crystal's structure and ground state.", "Its volume ends 7% smaller than in the measured structure from which it began. The calculation leaves out thermal and zero-point expansion.", "The magnetic order is undecided, since the lowest states are too close to rank with confidence. The spins lie 7.1 Å or more apart and hardly couple, so they would be paramagnetic at all but the lowest temperatures."], "on_the_method": {"known_error": "We have no test on magnets or on crystals of molecules or on bands as narrow as its electrons' and holes', whose masses depend strongly on the functional and the U, and whose real carriers often hop as small polarons."}}, "run_times": {"this_property": ["r²SCAN+U+rVV10 single point with band energies, 5 runs (51 atoms, 108 k-points, spin-polarised): from 96 s (bands at 320 k-points) to 3.0 min (bands at 304 k-points) on 16 vCPUs (Intel Xeon), summing to 11 min.", "BoltzTraP2, band interpolation and Boltzmann transport (51 atoms, 6 bands, 506 irreducible k-points): 5 s on 4 vCPUs (AMD EPYC).", "Together these used 2.9 vCPU-hours."]}}